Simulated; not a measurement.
{"property": "binding of a point defect to a dislocation", "host": "AlP", "host_structure": "zinc-blende", "dislocation": "30° Shockley partial", "burgers_vector": "1/6⟨112⟩, 2.24 Å long", "line": "⟨110⟩", "glide_plane": "{111}", "core": "P core", "form": "glide set, with its core atoms paired along the line", "defect": "P vacancy", "series": ["Substitutes for P, and its vacancy, at the 30° Shockley partial (P core) in AlP, by defect", "P vacancy at the dislocations of AlP, by dislocation"], "definition": "The defect's energy in the perfect crystal less that at its best place found at the core, each over the same cell without it, so that a positive value means attraction. The defect is defined by the atoms added and removed, and may take any shape. The main value has the Fermi level at the middle of each method's own gap, and on each side the charge that HSE06 makes stable there, among those found. The cores' own bands keep their filling.", "cell": "A periodic cell of 576 atoms, 15.5 Å long along the line, has two straight dislocations of opposite sign, joined by a ribbon of intrinsic stacking fault. Each lies 19 Å from the nearest other, and the cell was strained to cancel its mean stress, except along the line. The two cores are chemically unlike, and can carry opposite charges, which shifts each one's electrostatic potential. One dislocation takes the defect.", "method": "Plane-wave PAW DFT in our DFT code, at 0 K, with no vibrations or spin–orbit coupling. Every run has a cutoff of 330 eV (the middle of its fade, and below the program's default for many elements) and Gaussian smearing of 0.01 eV. r²SCAN relaxed the structures, at its own lattice. The values in HSE06 and a dielectric-dependent r²SCAN hybrid (13.6% exact exchange, which is 1/ε∞ in r²SCAN) are single points on those. Each supercell's energy follows our DFT code's search for lower electronic states, magnetic ones included. The reference is a perfect supercell of 576 atoms with the same length along the line. Forces are under 0.02 eV/Å, at the k-point (¼, ¼, ¼). Charged cells have Kumagai and Oba's correction, with r²SCAN's static permittivity (a mean of 9.5), and the two cells are aligned by the potential at the atoms farthest from the cores. A charge counts only where our own test finds its carriers bound to the defect, and not spread through the cell or along a core. A carrier that only a hybrid's own relaxation would trap is missed.", "search": "At the core the learned potential PET-MAD made 62 relaxations, from unlike sites and from random leaps. At each charge of the main search another learned potential relaxed 42 starts. In 104 more in all, a neighbour had filled the vacancy. DFT relaxed 26 structures: the lowest of those and some sites picked for their strain or bonding, and at other charges its own lowest. The perfect crystal was searched likewise, with 24 in DFT.", "known_errors": "This kind of calculation missed its small check against measurements. In Si, r²SCAN binds neutral O 44% and neutral B 90% more strongly than measured, and neutral Au 53% more weakly, though measurements average over sites. A weaker check of sites, mostly against images of nitride alloys, passed with 9 of 10: in eight cases in GaN, AlN and diamond (four from one experiment) r²SCAN puts the solute on the observed side of the core, as its size alone would, and in GaN it picks the dislocation that gathers more Al, but not the one that gathers more Mg. Binding energies in other hosts, and the charge levels, are unchecked. In 15 repeats, a cell with 1.8 times the atoms changed r²SCAN's binding by 0.025 eV (3%) on average, and by up to 0.08 eV (20%) for a charged dopant in GaAs. In 5, a longer line changed it by 0.016 eV (1%) on average. In 29 random cases, two searches from different seeds, one twice as wide and neither with exchanges of atoms, gave main values within 0.05 eV in 25. For a vacancy and an interstitial in SiC they differed by 0.6 and 0.7 eV (19 and 66%). In 6 cases the energy at some charge differed by over 0.1 eV, so the other charges and the levels are less sure. On 67 bindings in 14 semiconductors, r²SCAN in VASP differed by 0.024 eV (2%) on average, and at most by 0.18 eV (43%), for Cu in InP. That leaves out five in which VASP ended in another spin state, and those in which it gave no value. In 58 tests of r²SCAN, PBEsol and RPBE on small cells, these settings gave forces within 0.5% of those at 600 eV with the default cores.", "doubts": ["A charged defect's binding here includes the electrostatic potential of a charged line, which depends on the distance to the other core, and in a real crystal on its screening.", "Some of these results are doubtful; see the notes after them."], "charge": {"at_the_core": -1, "in_the_perfect_crystal": 1}, "binding_energy_eV": {"r²SCAN": 1.68, "HSE06": 1.42, "dielectric-dependent r²SCAN hybrid": 1.57}, "agreement": "All find attraction. They span 0.26 eV, or 17% of their mean size.", "by_charge": {"+3": {"r²SCAN at the core": "changes the other dislocation's bonds, probably by passing carriers to it", "r²SCAN in the perfect crystal": "4 Al at 2.96–2.97 Å from the defect's middle, 0.0 μB"}, "+2": {"r²SCAN at the core": "not calculated", "r²SCAN in the perfect crystal": "4 Al at 2.66–2.67 Å from the defect's middle, 1.0 μB"}, "+1": {"r²SCAN at the core": "1 Al + 1 P at 2.11–2.16 Å from the defect's middle, 0.0 μB", "r²SCAN in the perfect crystal": "4 Al at 2.33–2.35 Å from the defect's middle, 0.0 μB", "binding_eV": {"r²SCAN": 1.15, "HSE06": 1.12}}, "0": {"r²SCAN at the core": "2 Al + 1 P at 1.92–2.41 Å from the defect's middle, 1.0 μB", "r²SCAN in the perfect crystal": "4 Al at 2.15–2.17 Å from the defect's middle, 1.0 μB", "binding_eV": {"r²SCAN": 1.84, "HSE06": 1.76}}, "−1": {"r²SCAN at the core": "3 Al + 1 P at 1.74–2.33 Å from the defect's middle, 0.0 μB", "r²SCAN in the perfect crystal": "4 Al at 2.05–2.06 Å from the defect's middle, 0.0 μB", "binding_eV": {"r²SCAN": 2.74, "HSE06": 2.61}}, "−2": {"r²SCAN at the core": "3 Al + 1 P at 1.78–2.33 Å from the defect's middle, 1.0 μB, but not stable while the clean core is neutral, so the core itself may hold these carriers", "r²SCAN in the perfect crystal": "4 Al at 1.23–2.22 Å from the defect's middle, 1.0 μB, and metastable, as freeing carriers to a band gains 0.60 eV"}, "−3": {"r²SCAN at the core": "1 P + 3 Al at 0.73–2.58 Å from the defect's middle, 0.0 μB, but not stable while the clean core is neutral, so the core itself may hold these carriers", "r²SCAN in the perfect crystal": "a central Al with 3 Al + 3 P at 2.65–2.78 Å, 0.0 μB, and metastable, as freeing carriers to a band gains 1.16 eV"}}, "charge_levels": {"about": "Transitions between the charges that count, in eV above the perfect crystal's valence edge, so with no shallow, hydrogen-like ones. HSE06 has only the charges that r²SCAN makes stable, or nearly so, in or near its gap, at the core or in the crystal. The core's are given only within the window in which the clean core stays neutral, as judged by the clean array's bands and by opening a bond to trap two carriers.", "r²SCAN": {"crystal's_gap": 1.92, "in_the_perfect_crystal": {"+3/+1": 0.15, "+1/0": 1.45, "0/−1": 1.53}, "window": [1.04, 1.38], "at_the_core": "none found", "binding_eV_with_the_Fermi_level_at_the_window's_ends": [1.84, 2.52]}, "HSE06": {"crystal's_gap": 2.28, "in_the_perfect_crystal": {"+3/+1": 0.48, "+1/−1": 1.74}, "window": [1.08, 1.72], "at_the_core": "none found", "binding_eV_with_the_Fermi_level_at_the_window's_ends": [1.3, 2.58]}}, "by_place": {"about": "r²SCAN's binding at each unlike place that it relaxed, with the charge +1 there and in the perfect crystal. It leaves out 2 where the defect didn't hold that charge or the other dislocation changed, which may be lower.", "columns": ["x from the core's middle (Å)", "y", "the clean site's volume (% over the crystal's)", "nearest atoms", "binding (eV)"], "rows": [[-0.2, -0.7, 0.6, "1 Al + 1 P at 2.11–2.16 Å from the defect's middle", 1.15], [-0.2, -0.7, 1.4, "1 Al + 1 P at 2.10–2.17 Å from the defect's middle", 1.05], [9.4, 8.9, 0.0, "4 Al at 2.29–2.41 Å from the defect's middle", 0.0, "between the dislocations"]]}, "structures_in_r²SCAN": {"about": "Of the main states. Atoms are given in Å from the middle of the defect, with z along the line, and at the core y normal to {111}. The crystal's nearest neighbours are 2.37 Å apart.", "clean_core": {"period_ang": 7.75, "in_7.75_ang_of_line": {"rings_of_3_4_5_or_7_atoms": {"5": 3}, "atoms_without_their_four_usual_neighbours": {"P bonded to 3 Al and 1 P": 2}}, "shortest_and_longest_bonds_ang": {"Al–P": [2.32, 2.46], "P–P": [2.28, 2.28]}, "least_and_greatest_bond_angle_deg": [90, 125]}, "at_the_core": {"ang_from_the_core's_middle": 0.8, "side": "the extra half-plane's (compressed)", "nearest_atoms": "3 Al + 1 P at 1.74–2.33 Å from the defect's middle", "moment_added_to_the_cell_muB": 0.0, "charge_correction_eV": 0.08, "atoms": ["Al -1.58 0.73 -0.03", "Al 0.10 -1.89 -0.83", "Al 1.78 0.69 -1.20", "P -0.16 0.11 2.32", "P 3.14 0.14 0.70", "P 1.11 -2.99 1.03", "Al 1.99 0.93 2.61", "P -1.59 3.17 0.03", "P -3.25 0.17 1.57", "P -2.82 0.17 -2.26", "P -2.10 -2.91 -0.58", "Al -0.03 -2.16 2.94", "P 1.73 3.13 -1.58", "Al 3.31 -2.21 0.91", "Al 0.63 4.03 0.30", "Al -2.00 0.96 3.46", "P 1.08 -2.93 -2.79", "Al -3.29 -2.19 1.37"]}, "in_the_perfect_crystal": {"nearest_atoms": "4 Al at 2.33–2.35 Å from the defect's middle", "ang_off_its_site": 0.0, "host_atoms_that_moved_over_0.3_bonds": 0, "moment_added_to_the_cell_muB": 0.0, "charge_correction_eV": 0.08, "atoms": ["Al 0.00 -2.33 0.00", "Al 2.20 0.78 0.00", "Al -1.10 0.78 1.92", "Al -1.11 0.78 -1.92", "P 1.11 -3.12 -1.93", "P 3.31 -0.01 -1.93", "P 1.11 -3.12 1.93", "P -2.22 -3.12 0.00", "P -1.10 3.14 1.91", "P -3.32 -0.01 1.91", "P 2.20 3.14 0.00", "P 3.31 -0.01 1.93", "P -1.10 3.14 -1.91", "P -3.33 -0.01 -1.91", "P 0.01 -0.01 3.84", "P 0.01 -0.01 -3.84"]}}, "notes_on_the_results": {"doubts": ["In r²SCAN the clean cell would itself take up charge at that Fermi level, so the neutral line isn't the true reference there."]}, "run_times": ["r²SCAN relaxation of the host alone in the dipole's cell, with a search for lower electronic states, in our DFT code (576 atoms): 26 s on one H100.", "a search of a defect's sites and shapes, with the learned potential PET-MAD, 2 runs (576 atoms): 268 to 304 s each on 16 vCPUs (AMD EPYC 9755).", "r²SCAN relaxation of the defect in the dipole's cell, with a search for lower electronic states, in our DFT code, 26 runs (575 atoms): 26 to 156 s each on one H100.", "relaxations with a learned potential, and not DFT, 23 runs (575 atoms): 3 to 13 s each on one shared H100.", "HSE06 single point of the defect in the dipole's cell, with a search for lower electronic states, in our DFT code, 4 runs (575 atoms): 45 to 55 s each on one H100.", "HSE06 single point of the host alone in the dipole's cell, with a search for lower electronic states, in our DFT code (576 atoms): 45 s on one H100.", "r²SCAN relaxation of carriers that the clean core traps, in the dipole's cell, with a search for lower electronic states, in our DFT code, 2 runs (576 atoms): 28 to 35 s each on one H100.", "HSE06 single point of carriers that the clean core traps, in the dipole's cell, with a search for lower electronic states, in our DFT code (576 atoms): 48 s on one H100.", "dielectric-dependent r²SCAN hybrid single point of the defect in the dipole's cell, with a search for lower electronic states, in our DFT code (575 atoms): 67 s on one H100.", "dielectric-dependent r²SCAN hybrid single point of the host alone in the dipole's cell, with a search for lower electronic states, in our DFT code (576 atoms): 65 s on one H100.", "r²SCAN relaxation of the host alone in the perfect supercell, with a search for lower electronic states, in our DFT code (576 atoms): 24 s on one H100.", "r²SCAN relaxation of the defect in the perfect supercell, with a search for lower electronic states, in our DFT code, 24 runs (575 atoms): 24 to 104 s each on one H100.", "HSE06 single point of the defect in the perfect supercell, with a search for lower electronic states, in our DFT code, 5 runs (575 atoms): 43 to 50 s each on one H100.", "HSE06 single point of the host alone in the perfect supercell, with a search for lower electronic states, in our DFT code (576 atoms): 44 s on one H100.", "dielectric-dependent r²SCAN hybrid single point of the defect in the perfect supercell, with a search for lower electronic states, in our DFT code (575 atoms): 74 s on one H100.", "dielectric-dependent r²SCAN hybrid single point of the host alone in the perfect supercell, with a search for lower electronic states, in our DFT code (576 atoms): 68 s on one H100."]}